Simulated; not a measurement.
{"formula": "CaAl2Si2O8", "space_group": "P-3c1", "property": "elastic stiffness", "method": {"name": "r²SCAN, from the stresses under strains of about 1% with the atoms relaxed, at 0 K", "program": "dft", "known_error": "In our tests of r²SCAN on semiconductors and insulators without moments, the bulk modulus was typically 6% from the measured one (167 crystals), and the shear modulus 4%, mostly too high (57)."}, "notes": ["The constants are the independent ones, in Voigt's notation, with x along a and y in the plane of a and b.", "The first three moduli are a polycrystal's, as Hill's means of Reuss's and Voigt's bounds, and they give the sound speeds and the Debye temperature. The hydrostatic bulk modulus is a single crystal's, in the limit of zero pressure. The minimum conductivity is Cahill's estimate of what vibrations alone would carry in the same solid fully disordered, at high temperature, and isn't the crystal's.", "An elastically stable crystal can still have unstable vibrations.", "The remaining notes are on the crystal's structure and ground state.", "The gap in r²SCAN is typically 20 to 30% too narrow, by our tests."], "values": {"bulk_modulus_GPa": 105, "shear_modulus_GPa": 49.7, "young_modulus_GPa": 129, "poisson_ratio": 0.3, "elastically_stable": true, "elastic_constants_GPa": {"C11": 197, "C12": 84.9, "C13": 56.1, "C33": 168, "C44": 38.5, "C14": 3.4}, "density_g_per_cm3": 2.77, "hydrostatic_bulk_modulus_GPa": 104, "bulk_modulus_bounds_GPa": [104, 106], "shear_modulus_bounds_GPa": [48.3, 51.0], "universal_anisotropy_index": 0.3, "bulk_over_shear_modulus": 2.12, "young_moduli_along_x_y_z_GPa": [154, 154, 145], "linear_compressibilities_along_x_y_z_per_TPa": [2.72, 2.72, 4.14], "longitudinal_sound_speed_km_per_s": 7.86, "transverse_sound_speed_km_per_s": 4.23, "mean_sound_speed_km_per_s": 4.72, "debye_temperature_K": 601, "minimum_lattice_thermal_conductivity_W_per_m_K": 1.7}, "measured": ["Measured on CaAl2Si2O8 (P-1): Debye temperature 546 K (298 K, from elastic constants).", "Measured on CaAl2Si2O8 (Ca-feldspar, P-1): Poisson's ratio 0.303.", "Measured on CaAl2Si2O8 (anorthite, P-1): Poisson's ratio 0.29 (298 K, average over crystal directions).", "Measured on CaAl2Si2O8 (Ca-feldspar, P-1): Young's modulus 99 GPa.", "Measured on CaAl2Si2O8 (anorthite P-1): bulk modulus 88 GPa (single crystal, isothermal, K' fixed at 4, Al-Si order parameter 0.87, single-crystal X-ray diffraction).", "Measured on CaAl2Si2O8 (anorthite, P-1): bulk modulus 80 GPa (single crystal, high-pressure X-ray diffraction).", "Measured on CaAl2Si2O8 (anorthite, P-1): density 2.76 g/cm³ (specific gravity).", "Measured on CaAl2Si2O8 (anorthite, triclinic, P-1): density 2.76 g/cm³.", "Measured on CaAl2Si2O8 (anorthite, P-1): density 2.8 g/cm³ (specific gravity).", "Measured on CaAl2Si2O8 (plagioclase, P-1): longitudinal speed of sound 7.29 km/s (polycrystal).", "Measured on CaAl2Si2O8 (Ca-feldspar, P-1): longitudinal speed of sound 7.05 km/s.", "Measured on CaAl2Si2O8 (anorthite, P-1): longitudinal speed of sound 7.21 km/s.", "Measured on CaAl2Si2O8 (anorthite, P-1): shear modulus 39.9 GPa (298 K, isotropic aggregate).", "Measured on CaAl2Si2O8 (anorthite, P-1): shear modulus 40 GPa (298 K, average over crystal directions).", "Measured on CaAl2Si2O8 (Ca-feldspar, P-1): transverse speed of sound 3.75 km/s.", "Measured on CaAl2Si2O8 (anorthite, P-1): transverse speed of sound 3.8 km/s."], "structure": {"cell": {"a": 5.111, "c": 14.725}, "sites": [["Ca", "2b", 0, 0, 0], ["Al", "4d", "1/3", "2/3", 0.1409], ["Si", "4d", "1/3", "2/3", 0.3641], ["O", "4d", "1/3", "2/3", 0.2565], ["O", "12g", 0.0135, 0.3908, 0.4034]], "relaxed_in": "r²SCAN", "starting_structure": "a calculated one from the Materials Project"}, "ground_state": {"method": "r²SCAN", "program": "dft", "energy_above_hull_meV_per_atom": 1, "magnetic_order": "none"}, "run_times": {"this_property": ["r²SCAN relaxation in a fixed cell for the elastic constants, 5 runs (26 atoms, 72 k-points): from 28 s (2 steps) to 2.4 min (5 steps) on 4 vCPUs, summing to 5.4 min."]}}